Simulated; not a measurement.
{"material": "amorphous SiO₂/largely crystalline HfO₂ with an oxide layer of 75% B and 25% Ti", "family": "dipole layers between amorphous silica and largely crystalline hafnia", "design": {"dopant": "B", "codopant": "Ti", "share": 25}, "added_cations_1e14_per_cm2": {"B": 5.44, "Ti": 1.81}, "method": "Learned potentials made this structure. NEP89 quenched the two films, and PET-MAD relaxed them, and then, with every mass set to 25 u, melted the middle of the stack at 5000 K, held it at 3200 K for 4.5 ps, cooled it to 1400 K in 9 ps and then to 100 K, and relaxed it. r²SCAN at 500 eV (PAW, Γ point, dipole correction) then relaxed it for up to 12 steps, towards 0.12 eV/Å. Atoms tagged 0 stayed where the potentials put them, and those tagged 2 moved as one body. The undoped stacks' and crystalline oxides' values were calculated beforehand in the DFT code, with the same PAW files. A threshold shift is the vacuum step of a blank, which is the same stack with a layer of HfO₂, less this stack's.", "check_against_measurements": "This method missed its check: for six elements, differences between mean shifts were 0.32 V off, where 0.25 was allowed and predicting no change gives 0.44. That supports a large change's direction, and not its size. The other quantities are unchecked. No measured shift was compared for B. Measured with Ti alone, in other stacks: about +0.25 V for 1 nm of its oxide (Maeng et al., Applied Physics Letters 96, 082905, 2010).", "limits": "There is no silicon channel, gate metal or fixed charge, and the layer was put at the interface by hand. The potentials have no explicit long-range electrostatics. PET-MAD's energies favour large dipoles more than r²SCAN's do, so it probably exaggerates differences between layers. The slab's free faces can set its gap. The melt's height is fixed by an assumed volume for each oxide, which the added thickness mostly repeats.", "note": "This is one small glass. Its step scatters from glass to glass by 0.6 to 1.2 V, depending on the layer, so only the mean of many is a prediction. A state's shares are as the DFT code divides it among the atoms, and another division would give other shares.", "zero_of_the_shifts": "The blank only adds HfO₂ to HfO₂, which should shift nothing, yet its vacuum step lies 0.26 ± 0.05 V from that of the stack with no layer, for an unknown cause. So the zero of these shifts is unsure by about that much, and those from the blank were mostly more negative than the measured ones. This layer's mean shift is negative from the blank and positive from the stack with no layer, so the calculation doesn't show which way it moves a threshold.", "threshold_shift_of_all_cells_V": {"mean": -0.088, "standard_error": 0.072, "cells": 128, "mean_from_the_stack_with_no_layer": 0.177}, "r2SCAN": {"vacuum_step_hafnia_less_silica_eV": -1.519, "slab_gap_eV": 3.624, "highest_filled_state_shares": {"O": 0.95, "Si": 0.0, "Hf": 0.05, "B": 0.0, "Ti": 0.0}, "lowest_empty_state_shares": {"O": 0.21, "Si": 0.0, "Hf": 0.03, "B": 0.01, "Ti": 0.75}, "threshold_shift_V": 0.417, "largest_force_left_eV_per_angstrom": 0.098, "dopants": {"B": {"effective_coordination_number": 3.09, "oxygen_bond_angstrom": 1.388, "share_of_its_oxygens_on_Si": 0.24, "share_of_its_oxygens_on_Hf": 0.71}, "Ti": {"effective_coordination_number": 3.82, "oxygen_bond_angstrom": 1.826, "share_of_its_oxygens_on_Si": 0.14, "share_of_its_oxygens_on_Hf": 0.57}}, "Si_O_Si_bridges": 44, "oxygens_on_one_Si": 8, "O_O_bonds": 0}, "structure_from_the_learned_potentials": {"cell_angstrom": [10.5, 10.5, 29.0], "elements": "O Si O Si O O Si Si O Si O Si O O O O Si O O O O Si Si O O O Si O O O O O Si O O O O Si O O O O Si O O Si Si Si O O O Si O O Si O O O O O O Si Si O O O O O Si Si Si Si O O O O O Hf O Hf O Hf O O O O Hf O O O Hf O O O Hf Hf O O O O O Hf O O O Hf O O O O O Hf Hf Hf Hf Hf Hf O O Hf O O O O Hf Hf O Hf O O Hf O Hf O O O O Hf Hf Hf O O O O O O O O B B B B O O O O Ti O B O B Ti O O O", "tags": "110001111000001110101000011001101010100010010100000011001001111111111100121211121111221212211211111221221222122112122122212212122222111122121211111111111111111111111", "positions_angstrom": [[5.284, 0.1, 12.189], [6.624, 2.795, 11.33], [5.775, 4.204, 5.662], [0.482, 7.724, 6.305], [7.397, 4.171, 7.672], [3.05, 3.366, 9.939], [6.819, 0.014, 11.623], [4.487, 1.424, 12.732], [7.052, 4.044, 12.232], [7.151, 4.893, 6.225], [1.87, 5.605, 8.541], [2.647, 4.184, 8.551], [4.549, 8.046, 6.563], [10.038, 4.964, 7.537], [6.792, 2.823, 9.734], [5.78, 6.138, 11.146], [5.8, 7.21, 9.946], [0.224, 9.252, 5.761], [7.358, 7.738, 9.919], [6.677, 8.81, 7.676], [5.097, 2.63, 11.825], [1.114, 0.074, 6.214], [10.056, 5.0, 5.906], [2.691, 8.866, 8.466], [0.391, 0.531, 7.582], [0.338, 4.821, 12.399], [0.966, 6.047, 13.205], [0.072, 7.45, 7.881], [1.223, 1.496, 5.432], [10.303, 5.925, 10.054], [1.167, 1.868, 10.412], [8.544, 4.627, 5.401], [3.391, 9.414, 9.835], [0.797, 4.043, 5.425], [1.611, 5.581, 14.623], [3.434, 2.932, 5.716], [6.897, 10.204, 10.032], [5.918, 7.465, 7.194], [4.088, 4.281, 7.816], [10.306, 6.548, 5.423], [2.975, 1.514, 12.153], [8.363, 1.619, 7.767], [0.286, 5.98, 8.561], [9.495, 3.48, 10.729], [2.669, 10.062, 6.267], [6.98, 5.648, 12.171], [9.507, 0.617, 8.389], [7.537, 9.067, 9.022], [5.611, 6.534, 8.486], [2.092, 7.518, 6.253], [8.942, 9.605, 8.494], [4.738, 3.371, 6.619], [7.444, 1.503, 11.85], [9.472, 1.006, 9.954], [7.131, 2.637, 8.156], [1.788, 3.089, 7.679], [8.484, 5.922, 11.681], [5.706, 2.26, 7.39], [6.842, 6.506, 6.257], [6.932, 8.952, 14.826], [4.731, 8.46, 10.086], [10.185, 2.007, 10.979], [2.434, 8.392, 12.517], [3.868, 8.492, 13.256], [2.122, 6.801, 12.355], [2.417, 9.101, 11.082], [7.596, 9.465, 12.562], [3.473, 0.566, 9.765], [2.75, 1.856, 10.55], [9.72, 4.999, 11.23], [1.808, 2.898, 6.041], [3.081, 8.616, 6.901], [9.029, 3.13, 17.414], [2.049, 9.008, 23.595], [4.001, 5.948, 14.733], [5.549, 9.006, 23.591], [6.923, 8.362, 19.18], [0.206, 5.924, 19.299], [0.378, 1.18, 18.391], [3.8, 2.609, 23.157], [2.655, 2.625, 19.651], [3.659, 1.008, 19.322], [9.418, 7.683, 16.086], [2.074, 5.544, 19.958], [3.802, 4.078, 21.766], [7.302, 4.077, 21.775], [5.153, 1.474, 16.274], [2.058, 6.565, 23.539], [3.473, 5.403, 17.78], [0.299, 4.081, 21.778], [7.299, 2.604, 23.162], [5.124, 8.445, 16.121], [5.504, 0.265, 19.794], [9.049, 6.564, 23.546], [3.841, 6.37, 19.43], [0.276, 9.75, 19.151], [1.539, 3.346, 16.323], [9.581, 3.496, 14.852], [2.526, 7.491, 15.688], [2.053, 3.757, 23.587], [7.304, 1.352, 21.575], [5.183, 7.455, 14.276], [3.808, 6.606, 21.581], [0.292, 1.355, 21.58], [10.253, 5.767, 17.164], [5.552, 5.196, 22.063], [0.297, 9.327, 21.781], [7.302, 6.605, 21.584], [5.652, 5.568, 19.799], [3.798, 9.326, 21.774], [9.048, 3.756, 23.595], [9.806, 2.357, 19.293], [2.561, 3.685, 18.006], [3.801, 7.858, 23.168], [3.122, 8.826, 17.027], [0.299, 7.86, 23.175], [9.05, 5.197, 22.071], [2.117, 10.285, 19.895], [5.551, 1.313, 23.527], [7.3, 7.857, 23.171], [3.798, 1.352, 21.575], [8.954, 5.26, 19.951], [7.302, 9.324, 21.777], [5.551, 6.562, 23.541], [10.032, 9.592, 16.105], [0.298, 2.609, 23.165], [9.078, 0.08, 20.005], [5.55, 10.44, 22.058], [0.302, 6.607, 21.589], [9.048, 9.008, 23.599], [2.048, 10.444, 22.064], [5.547, 3.754, 23.588], [7.359, 6.506, 19.382], [10.299, 7.814, 19.132], [0.06, 0.889, 15.325], [7.728, 1.869, 18.682], [2.048, 1.317, 23.532], [9.048, 10.444, 22.065], [7.31, 10.263, 18.911], [2.053, 5.197, 22.065], [4.608, 1.515, 14.36], [9.046, 1.314, 23.538], [7.984, 6.349, 17.501], [3.792, 0.177, 17.271], [1.156, 9.035, 13.357], [3.609, 8.147, 18.746], [1.166, 9.334, 17.261], [6.838, 2.533, 16.522], [7.781, 2.528, 17.465], [10.412, 8.449, 13.517], [6.25, 9.265, 15.979], [9.162, 6.658, 16.876], [10.245, 7.118, 13.38], [0.51, 3.892, 18.687], [6.425, 10.329, 16.829], [8.972, 9.914, 17.66], [10.403, 3.99, 16.361], [6.625, 6.365, 13.553], [2.732, 6.303, 15.069], [9.412, 9.226, 14.064], [7.974, 9.732, 13.901], [9.479, 1.713, 14.22], [4.221, 2.535, 17.649], [10.135, 1.621, 12.536], [8.017, 0.565, 14.41]]}, "structure_after_r2SCAN": {"cell_angstrom": [10.5, 10.5, 29.0], "elements": "O Si O Si O O Si Si O Si O Si O O O O Si O O O O Si Si O O O Si O O O O O Si O O O O Si O O O O Si O O Si Si Si O O O Si O O Si O O O O O O Si Si O O O O O Si Si Si Si O O O O O Hf O Hf O Hf O O O O Hf O O O Hf O O O Hf Hf O O O O O Hf O O O Hf O O O O O Hf Hf Hf Hf Hf Hf O O Hf O O O O Hf Hf O Hf O O Hf O Hf O O O O Hf Hf Hf O O O O O O O O B B B B O O O O Ti O B O B Ti O O O", "tags": "110001111000001110101000011001101010100010010100000011001001111111111100121211121111221212211211111221221222122112122122212212122222111122121211111111111111111111111", "positions_angstrom": [[5.27, 0.095, 12.185], [6.625, 2.788, 11.328], [5.775, 4.204, 5.662], [0.482, 7.724, 6.305], [7.397, 4.171, 7.672], [3.048, 3.364, 9.941], [6.808, 0.008, 11.625], [4.487, 1.425, 12.738], [7.058, 4.036, 12.228], [7.151, 4.893, 6.225], [1.87, 5.605, 8.541], [2.647, 4.184, 8.551], [4.549, 8.046, 6.563], [10.038, 4.964, 7.537], [6.8, 2.82, 9.735], [5.798, 6.15, 11.158], [5.803, 7.21, 9.946], [0.224, 9.252, 5.761], [7.363, 7.735, 9.914], [6.677, 8.81, 7.676], [5.1, 2.625, 11.825], [1.114, 0.074, 6.214], [10.056, 5.0, 5.906], [2.691, 8.866, 8.466], [0.391, 0.531, 7.582], [0.354, 4.779, 12.389], [1.01, 5.982, 13.209], [0.072, 7.45, 7.881], [1.223, 1.496, 5.432], [10.321, 5.93, 10.061], [1.175, 1.851, 10.401], [8.544, 4.627, 5.401], [3.39, 9.408, 9.838], [0.797, 4.043, 5.425], [1.706, 5.496, 14.588], [3.434, 2.932, 5.716], [6.891, 10.195, 10.036], [5.918, 7.465, 7.194], [4.088, 4.281, 7.816], [10.306, 6.548, 5.423], [2.976, 1.522, 12.159], [8.363, 1.619, 7.767], [0.286, 5.98, 8.561], [9.511, 3.479, 10.693], [2.669, 10.062, 6.267], [7.0, 5.64, 12.171], [9.507, 0.617, 8.389], [7.537, 9.067, 9.022], [5.611, 6.534, 8.486], [2.092, 7.518, 6.253], [8.942, 9.605, 8.494], [4.738, 3.371, 6.619], [7.435, 1.493, 11.857], [9.472, 0.998, 9.955], [7.131, 2.637, 8.156], [1.788, 3.089, 7.679], [8.502, 5.906, 11.674], [5.706, 2.26, 7.39], [6.842, 6.506, 6.257], [6.938, 8.945, 14.828], [4.73, 8.454, 10.092], [10.194, 2.007, 10.963], [2.422, 8.359, 12.504], [3.848, 8.464, 13.262], [2.115, 6.77, 12.322], [2.408, 9.086, 11.079], [7.578, 9.456, 12.566], [3.482, 0.559, 9.777], [2.756, 1.853, 10.552], [9.741, 4.987, 11.222], [1.808, 2.898, 6.041], [3.081, 8.616, 6.901], [9.029, 3.145, 17.474], [2.114, 8.983, 23.619], [4.066, 5.961, 14.756], [5.614, 8.981, 23.615], [7.0, 8.337, 19.205], [0.263, 5.925, 19.337], [0.41, 1.192, 18.419], [3.864, 2.583, 23.181], [2.69, 2.584, 19.692], [3.713, 0.982, 19.343], [9.444, 7.672, 16.134], [2.135, 5.508, 19.977], [3.867, 4.053, 21.79], [7.366, 4.052, 21.799], [5.158, 1.453, 16.292], [2.122, 6.54, 23.563], [3.558, 5.345, 17.815], [0.363, 4.056, 21.802], [7.363, 2.579, 23.186], [5.107, 8.447, 16.09], [5.556, 0.23, 19.819], [9.113, 6.539, 23.57], [3.886, 6.346, 19.443], [0.337, 9.75, 19.144], [1.533, 3.326, 16.391], [9.583, 3.468, 14.888], [2.497, 7.41, 15.744], [2.117, 3.732, 23.611], [7.368, 1.326, 21.599], [5.218, 7.455, 14.242], [3.872, 6.581, 21.605], [0.356, 1.33, 21.604], [10.3, 5.748, 17.193], [5.616, 5.17, 22.087], [0.361, 9.301, 21.805], [7.367, 6.579, 21.608], [5.701, 5.554, 19.832], [3.862, 9.301, 21.798], [9.112, 3.73, 23.619], [9.839, 2.356, 19.337], [2.583, 3.659, 18.064], [3.865, 7.832, 23.192], [3.13, 8.797, 17.019], [0.364, 7.834, 23.198], [9.114, 5.171, 22.095], [2.168, 10.263, 19.913], [5.615, 1.287, 23.551], [7.364, 7.831, 23.195], [3.863, 1.326, 21.599], [9.012, 5.264, 19.984], [7.366, 9.298, 21.801], [5.615, 6.537, 23.564], [10.04, 9.581, 16.096], [0.362, 2.583, 23.189], [9.127, 0.021, 20.021], [5.615, 10.415, 22.082], [0.366, 6.582, 21.613], [9.112, 8.982, 23.623], [2.112, 10.418, 22.088], [5.611, 3.729, 23.612], [7.405, 6.475, 19.414], [10.346, 7.808, 19.118], [0.11, 0.86, 15.289], [7.767, 1.858, 18.75], [2.112, 1.291, 23.556], [9.112, 10.419, 22.089], [7.358, 10.242, 18.925], [2.117, 5.172, 22.089], [4.627, 1.499, 14.366], [9.11, 1.288, 23.562], [8.029, 6.31, 17.537], [3.83, 0.136, 17.293], [1.14, 8.979, 13.351], [3.568, 8.102, 18.737], [1.185, 9.352, 17.247], [6.839, 2.498, 16.6], [7.792, 2.515, 17.532], [10.412, 8.369, 13.546], [6.244, 9.261, 15.974], [9.203, 6.633, 16.914], [10.281, 7.03, 13.464], [0.536, 3.887, 18.756], [6.437, 10.302, 16.842], [8.999, 9.957, 17.64], [10.398, 3.964, 16.401], [6.672, 6.356, 13.559], [2.775, 6.263, 15.08], [9.396, 9.151, 14.056], [7.983, 9.702, 13.905], [9.51, 1.703, 14.22], [4.228, 2.503, 17.669], [10.134, 1.637, 12.523], [8.067, 0.535, 14.423]]}, "run_times": ["melt and quench of 2 cells with the learned potential PET-MAD, 64 runs (165 atoms): 2,406 to 5,073 s each on 4 vCPUs (AMD EPYC, Intel Xeon).", "r²SCAN relaxation, 128 runs (165 atoms): 118 to 1,093 s each on 16 vCPUs (AMD EPYC, Intel Xeon).", "HSE06 single point, 4 runs (165 atoms): 463 to 652 s each on 16 vCPUs (AMD EPYC, Intel Xeon)."]}